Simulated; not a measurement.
{"formula": "HoGa", "space_group": "Cmcm", "property": "optical response and colour of a metal", "method": {"name": "r²SCAN", "program": "our DFT code", "known_error": "In our tests on 21 metals, its reflectance near 633 nm missed the measured one by 4 percentage points in the median, but by 19 to 28 in copper, TiN and AuAl₂, and in an earlier test by 38 in VN."}, "notes": ["The spectrum is that of independent particles, without local fields or spin–orbit coupling. The free electrons' damping isn't calculated, but taken as 0.1 eV. The transitions between bands are smeared by 0.1 eV, and their lifetimes, which would smooth peaks and dips, are left out.", "A reflectance is a flat surface's at normal incidence, and the colour is that of its mirror reflection in daylight. They and ε are means over polarisations. The film is free-standing and has that mean ε, and the sunlight is AM1.5G. The sphere is far smaller than the wavelength, and a value for a range is a mean over photon energy.", "These are the figures of the magnetic order that is given, and can change much with that order. The plasma energy and colour can be far off if the moments are false. The 4f electrons of Ho are held in the core, so every transition from or to them is missing.", "The lowest plasmon is taken as the first energy at which ε₁ rises through zero with an ε₂ under 2, or under 5 if that zero is sharp. The strongest peak of energy loss can lie far higher. Over 8 eV ε₁ often grazes zero, so the plasmon can be many eV wide, and another zero could have counted. Its energy hasn't been tested against measurement.", "The remaining notes are on the crystal's structure and ground state.", "Ho is calculated as trivalent, with its 4f electrons held in the core, so their moment and levels are left out. Its PAW file is pslibrary's, regenerated with an added f projector that was set by agreement with VASP."], "caution": "The crystal's structure or ground state is in some doubt; see the notes after the results.", "structure": {"cell": {"a": 4.289, "b": 10.753, "c": 4.034}, "sites": [["Ho", "4c", 0, 0.139, 0.25], ["Ga", "4c", 0, 0.4249, 0.25]], "relaxed_in": "r²SCAN", "starting_structure": "a calculated one from the Materials Project"}, "values": {"unscreened_plasma_energy_of_free_electrons_eV": 3.3, "least_unscreened_plasma_energy_over_polarisations_eV": 2.68, "polarisation_of_plasmon_and_onset": "along c", "lowest_plasmon_eV": 13.73, "interband_onset_eV": null, "reflectance_percent": {"450 nm": 37, "550 nm": 45, "633 nm": 47, "650 nm": 47}, "permittivity_at_633_nm": {"ε1": 2.5, "ε2": 15}, "interband_ε2": {"0.5 eV": 28, "0.75 eV": 28, "1 eV": 24, "1.25 eV": 19, "1.5 eV": 19, "2 eV": 15, "3 eV": 9.9, "5 eV": 11}, "colour_CIELAB": {"L*": 73, "a*": -1, "b*": 7, "C*": 7}, "sunlight_absorbed_by_an_opaque_piece_percent": 51, "daylight_through_a_10_nm_film_percent": 33, "width_of_hyperbolic_range_eV": 0.0, "absorption_of_a_small_sphere_in_water_um2_per_um3": {"400 to 700 nm": 19, "700 to 1350 nm": 6.9}, "mean_interband_ε2_from_800_to_2500_nm": 23}, "ground_state": {"method": "r²SCAN", "program": "our DFT code", "energy_above_hull_meV_per_atom": 0, "magnetic_order_without_4f_moments": "ferromagnetic"}, "notes_on_the_results": {"notes": ["The free electrons' plasma energy is 3.30 eV (3.3 along a, 2.7 along b and 3.8 along c). The plasmon is given for light polarised along c, where the crystal conducts best. That polarisation's ε₁ first rises through zero at 2.13 eV, but with an ε₂ of 7.9 that is too damped to count as a plasmon. The lowest zero that is sharp, or has little loss, is the plasmon at 13.73 eV.", "Up to 8 eV, the mean ε₂ of the transitions between bands has a local peak of 12 at 5.1 eV. For light polarised along c, the ε₂ of the transitions between bands is already over 1 at 0.3 eV, the lowest energy that is looked at, so no onset is given. A clear window, in which it stays under 1 just above the plasmon, is looked for only where the plasmon lies under 5 eV.", "At 633 nm, by axis, ε is 3.3 + 13i along a, 6.3 + 22i along b and −2.3 + 9.8i along c. Depending on the polarisation, it reflects 43% along a, 51% along b and 47% along c, a contrast of 8 points.", "The absorption of a small sphere of it in water has no strong, clear peak between 0.5 and 5 eV, but rises to 38 μm² per μm³ by 5 eV. The sphere's plasmon needs ε₁ near −3.5 and a small ε₂.", "From 0.42 eV to 2.78 eV, ε₁ is negative for one polarisation and positive for another, and that is the widest of several such stretches. But to count as hyperbolic it has to be larger in size than ε₂ in both, and no such range is 0.05 eV wide. Within that stretch it comes nearest at 2.56 eV, where ε is 2.3 + 11i along a, −4.5 + 10i along b and 4.1 + 7.8i along c.", "The remaining notes are on the crystal's structure and ground state.", "DFT often gives a metal weak moments, outside its 4f shells, that the real one lacks, so this one's may not be real."]}, "run_times": {"this_property": ["Our DFT code, r²SCAN single point with independent-particle optics (4 atoms, 2,304 k-points, 37 empty bands, spin-polarised): 4.8 min on 16 vCPUs (AMD EPYC)."]}}